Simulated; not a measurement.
{"formula": "BiInS2", "space_group": "C2/m", "property": "vacancy", "of": {"defect": "In vacancy", "charge": 0}, "method": {"name": "r²SCAN+rVV10 supercell, relaxed in a fixed cell", "program": "dft", "known_error": "In 25 pure metals the vacancy's energy was 0.3 eV from the measured one on average and up to 1.1 eV off; no alloy or metallic compound was checked, and of magnetic compounds only two oxides, whose O vacancies were 0.3 and 0.9 eV too high."}, "notes": ["An element's sites are numbered in the order in which the structure lists them.", "The values leave out spin–orbit coupling."], "structure": {"cell": {"a": 16.721, "b": 3.987, "c": 6.389, "beta": 91.21}, "sites": [["Bi", "4i", 0.2466, 0, 0.6823], ["In", "2a", 0, 0, 0], ["In", "2d", 0, 0.5, 0.5], ["S", "4i", 0.0852, 0, 0.6631], ["S", "4i", 0.4156, 0, 0.828]], "relaxed_in": "r²SCAN+rVV10", "starting_structure": "a calculated one from the Alexandria database"}, "values": {"formation_energy_with_its_atom_put_in_its_element_eV": null, "element_as": null, "change_of_net_moment_muB": null}, "ground_state": {"method": "r²SCAN+rVV10", "program": "dft", "energy_above_hull_meV_per_atom": 32, "magnetic_order": "none"}, "notes_on_the_results": {"notes": ["Its energy isn't settled. Of the 23 atoms over 5.9 Å away, it moves 1 by more than the 0.5 Å that is allowed. The largest such move is Bi's 0.50 Å, so the supercell may be too small for it, or the crystal unstable. The crystal itself has a lower form, into which the defect lets it relax. With the atom put back, the supercell of 48 atoms relaxes to 5 meV per atom under the crystal, or 0.23 eV in all. There Bi has moved furthest, by 0.50 Å, and to within 0.1 Å the space group is C2/m. In a metal, so small a gain may come from the sampling of k-points. In a supercell of 48 atoms that repeats every 12.0 Å, the calculation gave 3.64 eV for the vacancy on In2, against fcc In (space group Fm-3m). The vacancy is set against the supercell relaxed without it, which lies 0.23 eV under the undistorted crystal. A lone vacancy's energy in this crystal may be very different, so nothing here counts as a value. A learned potential (PET-OMat) gave DFT its first guess.", "The remaining notes are on the crystal's structure and ground state.", "Spin–orbit coupling takes the ground state's density of states at the Fermi level from 0.03 to 0.06 per eV per atom."]}, "run_times": {"this_property": ["The learned potential PET-OMat, relaxations of a supercell with a vacancy (47 atoms, 2 defect positions): 95 s on 16 vCPUs (AMD EPYC).", "r²SCAN+rVV10 relaxation in a fixed cell, 7 runs (16 k-points): from 31 s (47 atoms, 7 steps) to 1.8 min (47 atoms, 16 steps) on 16 vCPUs (AMD EPYC), summing to 7.0 min.", "r²SCAN+rVV10 single point, 6 runs: from 14 s (8 atoms, 750 k-points) to 2.6 min (48 atoms, 5×5×5 k-mesh) on 16 vCPUs (AMD EPYC), summing to 7.0 min.", "r²SCAN+rVV10 single point (8 atoms, 96 k-points): 15 s on 4 vCPUs (AMD EPYC).", "Together these used 4.2 vCPU-hours.", "Its runs, timed or not, include those on the perfect crystal, but not any shared ones behind its element's energy."]}}